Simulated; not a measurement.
{"formula": "Y2VRu3", "space_group": "P6_3/mmc", "property": "optical response and colour of a metal", "method": {"name": "r²SCAN", "program": "dft", "known_error": "In our tests on 21 metals, its reflectance near 633 nm missed the measured one by 4 percentage points in the median, but by 19 to 28 in copper, TiN and AuAl₂, and in an earlier test by 38 in VN."}, "notes": ["The spectrum is that of independent particles, without local fields or spin–orbit coupling. The free electrons' damping isn't calculated, but taken as 0.1 eV. The transitions between bands are smeared by 0.1 eV, and their lifetimes, which would smooth peaks and dips, are left out.", "A reflectance is a flat surface's at normal incidence, and the colour is that of its mirror reflection in daylight. They and ε are means over polarisations. The film is free-standing and has that mean ε, and the sunlight is AM1.5G. The sphere is far smaller than the wavelength, and a value for a range is a mean over photon energy.", "The lowest plasmon is taken as the first energy at which ε₁ rises through zero with an ε₂ under 2, or under 5 if that zero is sharp. The strongest peak of energy loss can lie far higher. Over 8 eV ε₁ often grazes zero, so the plasmon can be many eV wide, and another zero could have counted. Its energy hasn't been tested against measurement."], "values": {"unscreened_plasma_energy_of_free_electrons_eV": 2.68, "polarisation_of_plasmon_and_onset": "none, as they are those of the mean ε", "lowest_plasmon_eV": 10.36, "interband_onset_eV": null, "reflectance_percent": {"450 nm": 62, "550 nm": 60, "633 nm": 62, "650 nm": 62}, "permittivity_at_633_nm": {"ε1": -1.9, "ε2": 32}, "interband_ε2": {"0.5 eV": 93, "0.75 eV": 72, "1 eV": 53, "1.25 eV": 53, "1.5 eV": 47, "2 eV": 31, "3 eV": 19, "5 eV": 8.4}, "plasmonic_quality_−ε1/ε2_at_633_nm": 0.06, "colour_CIELAB": {"L*": 82, "a*": 2, "b*": 0, "C*": 2}, "sunlight_absorbed_by_an_opaque_piece_percent": 36, "daylight_through_a_10_nm_film_percent": 15, "width_of_hyperbolic_range_eV": 0.0, "absorption_of_a_small_sphere_in_water_um2_per_um3": {"400 to 700 nm": 11, "700 to 1350 nm": 3.2}, "mean_interband_ε2_from_800_to_2500_nm": 62}, "structure": {"cell": {"a": 5.624, "c": 7.687}, "sites": [["Y", "4f", "1/3", "2/3", 0.0578], ["V", "2a", 0, 0, 0], ["Ru", "6h", 0.8342, 0.6684, 0.25]], "relaxed_in": "r²SCAN", "starting_structure": "a guess, made by putting other elements into another crystal's structure, and relaxing or resizing it with learned potentials"}, "ground_state": {"method": "r²SCAN", "program": "dft", "energy_above_hull_meV_per_atom": 0, "magnetic_order": "none"}, "notes_on_the_results": {"notes": ["The mean ε₁ first rises through zero at 0.27 eV, but with an ε₂ of 129 that is too damped to count as a plasmon. The lowest zero that is sharp, or has little loss, is the plasmon at 10.36 eV.", "The mean ε₂ of the transitions between bands is already over 1 at 0.3 eV, the lowest energy that is looked at, so no onset is given. A clear window, in which it stays under 1 just above the plasmon, is looked for only where the plasmon lies under 5 eV.", "At 633 nm, depending on the polarisation, it reflects 61% across c and 64% along c, a contrast of 3 points.", "The absorption of a small sphere of it in water has no strong, clear peak between 0.5 and 5 eV, but rises to 65 μm² per μm³ by 5 eV. The sphere's plasmon needs ε₁ near −3.5 and a small ε₂.", "From 1.76 eV to 1.94 eV, ε₁ is negative for one polarisation and positive for another, and that is the widest of several such stretches. But to count as hyperbolic it has to be larger in size than ε₂ in both, and no such range is 0.05 eV wide. Within that stretch it comes nearest at 1.84 eV, where ε is 1.6 + 31i across c and −5.4 + 32i along c."]}, "run_times": {"this_property": ["r²SCAN single point with independent-particle optics (12 atoms, 384 k-points, 207 bands, k·p interpolation between the k-points): 3.0 min on 4 vCPUs (AMD EPYC)."]}}